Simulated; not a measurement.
{"fragment": "CH2CHCH2", "formula": "C3H5", "covered_by": "Si*, 16 in the cell, or 10.1 a nm²", "face": "MnP-type RhSi(011)", "about": "Part of a network of reactions for the thermal atomic layer deposition of RhSi on itself. The slab was cut from the crystal at rev-vdW-DF2's lattice (a = 5.570, b = 3.107, c = 6.393 Å), and is 7.0 Å thick, with its lowest 50% of atoms held and Si outermost. In rev-vdW-DF2 it had the lowest surface energy of 38 endings of 9 low-index faces that aren't polar, each in its smallest cell, at chemical potentials midway between those of the film's equilibria with its two neighbouring solids. In rev-vdW-DF2's tests of this slab with Cl, CO and an adatom, a finer k-mesh than the energies' moved an energy of adsorption by up to 0.02 eV (1.2%), and more held layers by 0.05 eV (3.8%), where the percentages are of those energies' mean size. The film is taken to be this form of the crystal, though it may grow in another, or be amorphous.", "method": "Plane-wave PAW DFT in our DFT code. rev-vdW-DF2 made the structures and vibrations, from starts that learned potentials proposed, and r²SCAN+rVV10, optB88-vdW and RPBE are single points on those structures. optB88-vdW is close kin to rev-vdW-DF2, so their agreement shows little. RPBE has no dispersion, so it binds large fragments too weakly, to the slab and to each other. A star marks what is adsorbed. Energies are electronic, with no zero-point energy unless they say so. PET-MAD ran with D3 dispersion. The slab is Rh48Si48, with its lowest 48 atoms held, in a cell of 1.58 nm² by 25 Å, with a dipole correction. Its k-mesh is 2×2 shifted for structures and 2×2 shifted for energies, which are extrapolated from a Gaussian smearing of 0.2 eV. Each energy had a search for lower electronic states. rev-vdW-DF2's also tested for a magnet, and the other methods have spin only where it found one. In a bond or a structure the slab's atoms are marked (s) and the layer's (l), and z is from the slab's highest atom under the layer alone. Atoms count as bonded within 1.22 times the sum of their covalent radii plus 0.1 Å, and hollows of different stacking aren't told apart. Wavenumbers are with the slab held still, so by the reduced mass the stretch of a bond to one of its atoms is too low, by up to about half where that atom is much the lighter. The layer is held still too, so the stretch of a heavy atom's bond to one of its light atoms can be several times too low. The layer serves as the surface. Its atoms stay near their places in the lowest arrangement found in which all touch the slab, and none of the slab's moves by over about 1.8 Å. Each energy is taken against that layer alone. Whatever the equation names is added to the whole layer. Whether such a layer would form, or last at a process's temperature, isn't tested here.", "the_layer_alone_in_rev-vdW-DF2": {"copies_by_their_bonds": {"Si to 2 Rh and 1 Si": 8, "Si to 1 Rh and 1 Si": 3, "Si to 2 Rh": 2, "Si to 2 Rh and 2 Si": 2, "Si to 3 Rh and 2 Si": 1}, "contacts_of_bonding_length_between_copies": {"Si–Si": 16}}, "known_errors": ["Against 9 binding energies of H, O and small molecules on Ru, Rh and Ir, derived from measurements, the mean absolute error was 0.33 eV (29% of the mean size) in rev-vdW-DF2, 0.49 (43%) in r²SCAN+rVV10, 0.33 (29%) in optB88-vdW and 0.29 (25%) in RPBE. In rev-vdW-DF2, all of them were too strong. RPBE's error is mostly that of NH₃ and two alkanes, which it binds too weakly or not at all. In rev-vdW-DF2, 7 differences between them of over 0.2 eV (0.61 on average) were 25% off, and 100% had the right sign. So rev-vdW-DF2 missed our pass mark (0.2 eV and 25%, with differences under 50% off and 85% right in sign). Trends between faces are barely tested. No measured case had a halogen, a precursor or a large ligand, or was on Mo or a compound.", "That check is of clean faces. Among spectators only two values were checked, water's binding among O on Ru and CO's barrier to burning among O on Rh (with 0.44 of a layer, against the measured 0.5), and the mean absolute error was 0.18 eV (20% of the mean size) in rev-vdW-DF2, 0.33 (37%) in r²SCAN+rVV10, 0.18 (21%) in optB88-vdW and 0.27 (30%) in RPBE. These are too few for a pass.", "A lower arrangement may exist. A fragment that is no step's reactant has seldom had such a start.", "Of 161 random states and tops on covered faces, a search twice as long from another seed found one lower by over 0.1 eV for 29 (18%), by 1.12 eV at most, and only a higher one for 25. It found one for 1 of the 2 that had none.", "In 14 random cases with no spin in the narrower cells, VASP's r²SCAN+rVV10 gave the saddles' heights over their two ends within 0.008 eV of this program's on average (1.0% of their mean size), and 0.04 eV at worst."], "search": "The learned potential PET-MAD relaxed 112 starts, and then 64 changes to the lowest. Another learned potential relaxed the lowest again, with more starts. DFT relaxed 6 of the proposed structures. The given state is from one that was taken from the path of a step.", "reaction": "3 CH4(g) → CH2CHCH2* + 3.5 H2(g)", "its_energy_eV": {"covered": {"rev-vdW-DF2": 1.88, "r²SCAN+rVV10": 1.97, "optB88-vdW": 1.91, "RPBE": 3.07, "range": "1.19 eV, 54% of their mean size (0.09 eV without RPBE)", "signs": "agree"}, "clean": {"rev-vdW-DF2": 2.16, "r²SCAN+rVV10": 2.38, "optB88-vdW": 2.11, "RPBE": 3.05}}, "rise_from_the_clean_face_eV": {"rev-vdW-DF2": -0.28, "r²SCAN+rVV10": -0.41, "optB88-vdW": -0.2, "RPBE": 0.02, "range": "0.43 eV, 189% of their mean size (0.21 eV without RPBE)", "signs": "too near zero to tell"}, "in_rev-vdW-DF2": {"bonded": "C to 1 Si (×3)", "bonded_on_the_clean_face": "C to 1 Si (×2)", "bonds_to_the_slab_Å": {"C1–Si(l)": [1.9], "C4–Si(l)": [1.91], "C6–Si(s)": [1.95]}, "own_bonds_Å": {"C1–H2": 1.11, "C1–H3": 1.1, "C1–C4": 1.53, "C4–H5": 1.11, "C4–C6": 1.53, "C6–H7": 1.11, "C6–H8": 1.1}, "bader_charge_e": -1.87, "bader_charges_e": {"C1": -0.67, "H2": 0.02, "H3": 0.01, "C4": -0.6, "H5": 0.01, "C6": -0.64, "H7": -0.0, "H8": 0.0}, "work_function_eV": {"the_layer_alone": 4.69, "with_it": 4.43}, "structure_Å": "C1 0.00 0.00 2.85; H2 0.56 -0.28 3.77; H3 -0.43 1.00 3.04; C4 -1.06 -1.07 2.57; H5 -1.56 -1.36 3.51; C6 -0.45 -2.28 1.88; H7 0.53 -2.55 2.32; H8 -1.10 -3.16 2.00; Si(l) 1.37 0.23 1.55; Si(l) -2.42 -0.52 1.34; Si(s) -0.36 -1.98 -0.04"}, "doubts": ["Some of these results are doubtful; see the notes after them."], "notes_on_the_results": {"doubts": ["CH2CHCH2* moves distant atoms of the slab or the layer by up to 0.61 Å, so its energy may include a change of the face itself.", "In rev-vdW-DF2 1 of 6 starts of CH2CHCH2* didn't stay as they were. The lowest of those moved an atom of the surface by 1.7 Å, 0.03 eV below the given state, which may be short-lived."]}, "run_times": ["a search for a fragment's layers with the learned potential PET-MAD (132 atoms): 6,828 s on 16 vCPUs (AMD EPYC).", "anneals by molecular dynamics, and relaxations with a learned potential, and not DFT (112 atoms): 118 s on one shared H100.", "relaxations with a learned potential, and not DFT, 2 runs (112 to 120 atoms): 1 to 14 s each on one shared H100.", "rev-vdW-DF2 relaxation of a slab in our DFT code, 11 runs (112 to 120 atoms): 59 to 911 s each on 16 vCPUs (AMD EPYC, Intel Xeon).", "rev-vdW-DF2 single point on a slab in our DFT code, with a search for lower electronic states, 4 runs (112 to 120 atoms): 72 to 574 s each on 16 vCPUs (AMD EPYC, Intel Xeon).", "a search for a fragment's poses with the learned potential PET-MAD (120 atoms): 820 s on 16 vCPUs (AMD EPYC).", "r²SCAN+rVV10 single point on a slab in our DFT code, with a search for lower electronic states, 2 runs (112 to 120 atoms): 294 to 310 s each on 16 vCPUs (Intel Xeon).", "optB88-vdW single point on a slab in our DFT code, with a search for lower electronic states, 2 runs (112 to 120 atoms): 51 to 102 s each on 16 vCPUs (AMD EPYC, Intel Xeon).", "RPBE single point on a slab in our DFT code, with a search for lower electronic states, 2 runs (112 to 120 atoms): 21 to 103 s each on 16 vCPUs (AMD EPYC, Intel Xeon).", "rev-vdW-DF2 force constants of an adsorbate by finite differences in our DFT code, 2 runs (120 atoms): 1,178 to 3,136 s each on 16 vCPUs (Intel Xeon)."]}